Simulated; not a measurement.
{"formula": "AgCd2AlO4", "space_group": "I-42m", "property": "point defect", "of": {"defect": "Li on Cd's site"}, "method": {"name": "r²SCAN supercell at one k-point, searched from several starting structures in PBEsol, corrected for its size, and set against HSE06's band edges", "program": "VASP 6.6.1, with our DFT code for the band edges and the permittivity, and pydefect 0.10.1 for the correction", "known_error": "Twenty-four acceptors' levels were 0.26 eV from measured ones on average, and mostly too deep, and localised holes were up to 0.8 eV too deep; formation energies were 0.5 eV off for Schottky and Frenkel pairs, nearly all in halides, and a like calculation of neutral oxygen vacancies was 0.8 eV off."}, "notes": ["Charges from +1 to −1 were calculated, in a supercell of 64 atoms whose images lie 10.2 Å apart. There, at one mean-value k-point, away from Γ, VASP relaxed nine defect structures with PBEsol, and then, with r²SCAN, the best at each charge that the defect held. A relaxation stops, often at its first step in the second functional, once it is predicted to gain under 4 meV more in the first or 8 meV in the second, and that gain is counted. One that runs out of steps may have up to 50 meV left. The size correction (after Kumagai and Oba) uses a static permittivity of 9.7 to 19.1 by axis.", "Only the nearest neighbours are listed, so longer bonds may be left out.", "The remaining notes are on the crystal's structure and ground state.", "r²SCAN puts Cu's and Ag's filled d levels too high, so such a compound's gap is typically 0.8 to 1.5 eV too narrow, and can close."], "caution": "Some of these results are doubtful; see the notes after them.", "values": {"host_band_gap_eV": 1.36, "stable_charges": [0, -1], "further_charges_may_be_stable": true, "transition_levels": [{"charges": "0/-1", "above_valence_band_eV": 0.86, "below_conduction_band_eV": 0.5, "kind": "hole localised at the defect"}], "formation_energy_with_fermi_level_at_valence_band_top_eV": {"0": 1.59, "-1": 2.45}, "formation_energy_with_fermi_level_in_mid_gap_eV": 1.59, "growth_for_these_energies": {"chemical_potentials_from_elements_at_0_K_eV": {"Li": -3.47, "Cd": -1.6}, "in_equilibrium_with": ["the phases into which the crystal would decompose, in its place", "elemental Ag", "solid CdO from the Materials Project", "solid AgAlO₂ from the Materials Project", "solid Al₂O₃ from the Materials Project", "solid LiAl₅O₈ from the Materials Project"]}, "unpaired_electrons": {"0": 1, "-1": 0}, "capture_of_a_carrier": {"charge_before": 0, "captures": "electron", "zero_phonon_line_eV": 0.5, "relaxation_energy_eV": 0.6, "mean_phonon_energy_meV": 50, "huang_rhys_factor": 11.9, "classical_barrier_to_nonradiative_capture_eV": 0.0, "emission_peak_if_radiative_eV": null, "emission_width_at_300_K_eV": null}}, "structure": {"cell": {"a": 5.116, "c": 8.756}, "sites": [["Ag", "2a", 0, 0, 0], ["Cd", "4d", 0, 0.5, 0.25], ["Al", "2b", 0, 0, 0.5], ["O", "8i", 0.2011, 0.2011, 0.3854]], "relaxed_in": "r²SCAN", "starting_structure": "a calculated one from the Alexandria database"}, "ground_state": {"method": "r²SCAN", "program": "our DFT code", "energy_above_hull_meV_per_atom": 93, "magnetic_order": "none"}, "notes_on_the_results": {"notes": ["Aligned by the mean electrostatic potential, HSE06's valence-band top lies 0.81 eV below r²SCAN's, and its conduction-band bottom 0.30 eV above r²SCAN's, whose gap is 0.25 eV with the supercell's settings. Unless it is said below, a deep level stays put while those edges move, so its depth changes by that edge's shift.", "At the level (0/−1) the hole is localised on a single Ag (one with 4 O neighbours). Its energy is taken from the orbital that it empties, in the distorted cell with that orbital filled, since r²SCAN would spread it out, and moves with the valence-band top from r²SCAN to HSE06. It isn't known whether the defect can turn positive, since no starting structure put a second hole into the first one's distortion.", "At a charge of −1, it has 4 O at 2.05 Å, where Cd had 4 O at 2.19 Å. At a charge of 0 the defect has the localised hole. 61% of its orbital is on one Ag, with 18% in all on two O nearby. The Ag's 4 bonds to O, of 2.26 to 2.55 Å, shorten by between 0.07 and 0.22 Å.", "By these energies the crystal can't form from O₂ at 1000 K and 1 bar (−1.10 eV for O), so, of the growths that its competing phases allow, the one that needs the least of that gas is taken, whether or not it is the best. These energies put the crystal 93 meV per atom above its competing phases of other formulas, so it is taken as level with them, which narrows the chemical potentials' range or fixes them.", "At a charge of 0 the defect can capture an electron from the conduction-band bottom, which frees 0.50 eV. The atoms then move, by 2.5 amu^½ Å in mass-weighted distance, and give 0.60 eV to phonons, which is more than that, so it gives off no light. Of that relaxation, 0.22 eV is the correction for the cell's size, mostly for the ions' polarisation beyond it. The motion and its forces are only those within the cell. By the forces that set off that motion, the phonons' mean energy is 50 meV, and so the Huang–Rhys factor is 12. The two states' parabolas cross 0.00 eV up, which is the classical barrier to capture without light. Any error in HSE06's gap passes into these energies. Stiff modes rule the phonons' mean energy, so the Huang–Rhys factor is a lower bound. In our tests in GaN, this method's emission peaks were 0.15 to 0.9 eV too low.", "By this method a hole also traps itself in the perfect crystal, by 0.47 eV, so no more than the rest of its depth binds it to the defect.", "With the Fermi level at the valence-band top, the formation energy is 3.48 eV at a charge of +1. By these runs that charge is never stable, and in a larger cell the defect may not keep it.", "No growth is in equilibrium with so unstable a crystal. Its own atoms' chemical potentials are on average 0.09 eV higher than those that are used, and one element's may be many times that, which would shift the formation energies, but not the levels."]}, "run_times": {"this_property": ["Our DFT code, r²SCAN single point (8 atoms, 75 k-points): 6 s on 4 vCPUs (AMD EPYC).", "Our DFT code, HSE06 single point with band energies (8 atoms, 147 k-points, bands at 2 k-points): 8.9 min on 16 vCPUs (AMD EPYC).", "Our DFT code, r²SCAN single point with band energies (8 atoms, 6×6×6 k-mesh, bands at 4 k-points): 7 s on 4 vCPUs (AMD EPYC).", "Our DFT code, r²SCAN DFPT Γ-point phonons, permittivity and Born charges with their ground state (8 atoms, 300 k-points, 9×9×9 k-mesh for the density and further k-points of its own for the field's response): 67 s on 16 vCPUs (AMD EPYC).", "Our DFT code, r²SCAN DFPT Γ-point phonons with their ground state (8 atoms, 12×12×12 k-mesh): 79 s on 16 vCPUs (AMD EPYC).", "pydefect, finite-size charge corrections, 14 runs: 2 to 3 s each on 4 vCPUs (AMD EPYC), summing to 29 s.", "Its runs, timed or not, include those on the perfect crystal, and any on an element, but not those behind its hull of competing phases."]}}